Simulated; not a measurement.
{"formula": "TaNb4Sb4", "space_group": "I4/m", "property": "optical response and colour of a metal", "method": {"name": "r²SCAN", "program": "dft", "known_error": "In our tests on 21 metals, its reflectance near 633 nm missed the measured one by 4 percentage points in the median, but by 19 to 28 in copper, TiN and AuAl₂, and in an earlier test by 38 in VN."}, "notes": ["The spectrum is that of independent particles, without local fields or spin–orbit coupling. The free electrons' damping isn't calculated, but taken as 0.1 eV. The transitions between bands are smeared by 0.1 eV, and their lifetimes, which would smooth peaks and dips, are left out.", "A reflectance is a flat surface's at normal incidence, and the colour is that of its mirror reflection in daylight. They and ε are means over polarisations. The film is free-standing and has that mean ε, and the sunlight is AM1.5G. The sphere is far smaller than the wavelength, and a value for a range is a mean over photon energy.", "The lowest plasmon is taken as the first energy at which ε₁ rises through zero with an ε₂ under 2, or under 5 if that zero is sharp. The strongest peak of energy loss can lie far higher. Over 8 eV ε₁ often grazes zero, so the plasmon can be many eV wide, and another zero could have counted. Its energy hasn't been tested against measurement."], "structure": {"cell": {"a": 10.377, "c": 3.571}, "sites": [["Ta", "2a", 0, 0, 0], ["Nb", "8h", 0.3113, 0.3727, 0], ["Sb", "8h", 0.0538, 0.2917, 0]], "relaxed_in": "r²SCAN", "starting_structure": "a calculated one, made by putting other elements into a structure from the Materials Project or the Crystallography Open Database and relaxing it with the learned potential PET-OMat"}, "values": {"unscreened_plasma_energy_of_free_electrons_eV": 2.63, "least_unscreened_plasma_energy_over_polarisations_eV": 2.45, "polarisation_of_plasmon_and_onset": "along c", "lowest_plasmon_eV": 18.96, "interband_onset_eV": null, "reflectance_percent": {"450 nm": 45, "550 nm": 48, "633 nm": 51, "650 nm": 51}, "permittivity_at_633_nm": {"ε1": 3.7, "ε2": 20}, "interband_ε2": {"0.5 eV": 54, "0.75 eV": 38, "1 eV": 35, "1.25 eV": 30, "1.5 eV": 25, "2 eV": 19, "3 eV": 16, "5 eV": 12}, "colour_CIELAB": {"L*": 75, "a*": 0, "b*": 4, "C*": 4}, "sunlight_absorbed_by_an_opaque_piece_percent": 47, "daylight_through_a_10_nm_film_percent": 25, "width_of_hyperbolic_range_eV": 0.0, "absorption_of_a_small_sphere_in_water_um2_per_um3": {"400 to 700 nm": 13, "700 to 1350 nm": 4.9}, "mean_interband_ε2_from_800_to_2500_nm": 35}, "ground_state": {"method": "r²SCAN", "program": "dft", "energy_above_hull_meV_per_atom": 0, "magnetic_order": "none"}, "notes_on_the_results": {"notes": ["The free electrons' plasma energy is 2.63 eV (2.4 across c and 3.0 along c). The plasmon is given for light polarised along c, where the crystal conducts best. That polarisation's ε₁ first rises through zero at 0.39 eV, but with an ε₂ of 48 that is too damped to count as a plasmon. The lowest zero that is sharp, or has little loss, is the plasmon at 18.96 eV.", "For light polarised along c, the ε₂ of the transitions between bands is already over 1 at 0.3 eV, the lowest energy that is looked at, so no onset is given. A clear window, in which it stays under 1 just above the plasmon, is looked for only where the plasmon lies under 5 eV.", "The absorption of a small sphere of it in water has no strong, clear peak between 0.5 and 5 eV, but rises to 38 μm² per μm³ by 5 eV. The sphere's plasmon needs ε₁ near −3.5 and a small ε₂.", "From 1.36 eV to 1.76 eV, ε₁ is negative for one polarisation and positive for another, and that is the widest of several such stretches. But to count as hyperbolic it has to be larger in size than ε₂ in both, and no such range is 0.05 eV wide. Within that stretch it comes nearest at 1.56 eV, where ε is 6.8 + 22i across c and −4.4 + 27i along c."]}, "run_times": {"this_property": ["r²SCAN single point with independent-particle optics (9 atoms, 324 k-points, 80 empty bands, k·p interpolation between the k-points): 39 min on 4 vCPUs (AMD EPYC)."]}}